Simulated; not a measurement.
{"formula": "BaGaF5", "space_group": "P2_12_12_1", "property": "second-order optical susceptibility", "method": {"name": "r²SCAN perturbation theory to third order, for the electrons at low frequency with the ions held", "program": "The DFT code, with our own scripts for the figures over directions", "known_error": "In our tests on 17 crystals with gaps over 1.5 eV in r²SCAN, a main entry was typically 15% from the one measured with infrared light and at worst 3 times it, in NaNO₂, and small entries were far rougher."}, "notes": ["The response has local fields but no excitons, and keeps r²SCAN's own gap, which is about 7.1 eV on its k-mesh, though a mesh can miss the band edges.", "d is half of χ⁽²⁾, in Voigt's notation with x, y and z along a, b and c. Symmetry, and Kleinman's at low frequency, gives the entries that aren't listed, and all change sign in the inverted crystal.", "A powder's d is Kurtz and Perry's root mean square over orientations, which ignores phase matching. The largest d is a size, without its sign.", "Miller's ratio is the powder's d over the cube of the mean linear susceptibility.", "The remaining notes are on the crystal's structure and ground state.", "The gap of a halide in r²SCAN is typically 25 to 35% too narrow, by our tests."], "caution": "The crystal's structure or ground state is in some doubt; see the notes after the results.", "values": {"powder_d_pm_per_V": 0.09, "largest_d_with_pump_and_harmonic_polarised_alike_pm_per_V": 0.12, "light_polarised_for_that_d": "at θ = 55° from z and φ = 45° from x", "d_pm_per_V": {"d14": 0.1}, "refractive_indices_for_light_polarised": {"along a": 1.517, "along b": 1.528, "along c": 1.537}, "miller_ratio_pm_per_V": 0.036}, "structure": {"cell": {"a": 4.93, "b": 5.679, "c": 13.933}, "sites": [["Ba", "4a", 0.2243, 0.1561, 0.1586], ["Ga", "4a", 0.1802, 0.1428, 0.4152], ["F", "4a", 0.0158, 0.8619, 0.002], ["F", "4a", 0.0356, 0.8945, 0.4846], ["F", "4a", 0.1189, 0.648, 0.1701], ["F", "4a", 0.1612, 0.0731, 0.8295], ["F", "4a", 0.1905, 0.6018, 0.8447]], "relaxed_in": "r²SCAN", "starting_structure": "a measured one from the Crystallography Open Database"}, "ground_state": {"method": "r²SCAN", "program": "dft", "energy_above_hull_meV_per_atom": 0, "magnetic_order": "none"}, "notes_on_the_results": {"notes": ["The remaining notes are on the crystal's structure and ground state.", "Learned potentials relaxed some other structures of this formula and put them higher, and DFT didn't calculate them, so one may still be lower."]}, "run_times": {"this_property": ["r²SCAN DFPT Raman tensors and χ⁽²⁾ with their ground state (28 atoms, 8 k-points, 32-point k-mesh for the density and further k-points of its own for the field's response): 76 s on 16 vCPUs (AMD EPYC)."]}}